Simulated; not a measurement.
{"formula": "CaGa2Se2S2", "space_group": "Cccm", "property": "effective masses", "method": {"name": "r²SCAN without spin–orbit coupling or phonons, as the bare bands' conductivity masses, averaged over each edge's carriers at 300 K", "program": "The DFT code and BoltzTraP2 26.3.1", "known_error": "In our tests against HSE06 with spin–orbit coupling, r²SCAN's mean masses were 8% off for the electrons of 12 semiconductors and 13% off for the holes of nine, which were mostly too light."}, "notes": ["A carrier's mass is the harmonic mean over directions.", "The distance to the next band is the least at one k-point, among the states within 0.1 eV of the edge.", "Spin–orbit coupling splits a degenerate valence top, and can make the holes' density-of-states mass lighter.", "Coordinates of k are in the reciprocal axes of the conventional cell.", "The remaining notes are on the crystal's structure and ground state.", "The gap in r²SCAN is typically 20 to 30% too narrow, by our tests."], "values": {"electron_mass_mₑ": 0.45, "electron_masses_by_direction_mₑ": {"along a": 0.37, "along b": 0.45, "along c": 0.57}, "electron_density_of_states_mass_mₑ": 0.44, "effective_density_of_conduction_states_at_300_K_per_cm3": 7.4e+18, "conduction_bottom_at": "zone-boundary point k = (0, 1, 0)", "distance_to_the_next_conduction_band_eV": 0.69, "hole_mass_mₑ": 0.73, "hole_masses_by_direction_mₑ": {"along b": 0.38, "along a": 1.1, "along c": 1.8}, "hole_density_of_states_mass_mₑ": 1.4, "effective_density_of_valence_states_at_300_K_per_cm3": 4e+19, "valence_top_at": "zone-boundary point k = (0, 0, 0.5)", "distance_to_the_next_valence_band_eV": 0.0}, "structure": {"cell": {"a": 6.151, "b": 10.513, "c": 10.366}, "sites": [["Ca", "4a", 0, 0, 0.25], ["Ga", "8l", 0.0088, 0.2627, 0], ["Se", "8l", 0.2326, 0.9226, 0], ["S", "8k", 0.25, 0.25, 0.168]], "relaxed_in": "r²SCAN", "starting_structure": "a calculated one, made by putting other elements into a structure from the Materials Project or the Crystallography Open Database and relaxing it with the learned potential PET-OMat"}, "ground_state": {"method": "r²SCAN", "program": "dft", "energy_above_hull_meV_per_atom": 27, "magnetic_order": "none"}, "notes_on_the_results": {"notes": ["Two bands meet at the valence top."]}, "run_times": {"this_property": ["r²SCAN single point with band energies, 2 runs (14 atoms, 32 k-points): 10 s (bands at 1 k-point) and 20 s (bands at 40 k-points) on 4 vCPUs (AMD EPYC).", "r²SCAN single point with band energies, 5 runs (14 atoms, 32 k-points): from 11 s (bands at 183 k-points) to 23 s (bands at 233 k-points) on 16 vCPUs (AMD EPYC), summing to 90 s.", "BoltzTraP2, band interpolation and Boltzmann transport (14 atoms, 6 bands, 666 irreducible k-points): 17 s on 4 vCPUs (AMD EPYC).", "Together these used 27 vCPU-minutes."]}}